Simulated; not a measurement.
{"formula": "Ti2Fe2Co2InGa", "space_group": "P-4m2", "property": "magnetocrystalline anisotropy and orbital moments", "method": {"name": "r²SCAN with spin–orbit coupling, in the projected form, by second variation, summed by tetrahedra, without the spins' canting", "program": "dft", "known_error": "On 20 ferromagnetic metals in our tests, given their measured structures and orders, it had the measured easy direction for 16 and the anisotropy constant within a factor of two for 10, but another order can reverse its sign. r²SCAN has no unique form for spins that can tilt. On 60 random magnets with small cells, in the DFT code but with smearing, older PAW data and coarser k-meshes, the spin–orbit part in its multicollinear form, which we trust less, differed from the projected form's by a median of 21%, and had the other sign for 6."}, "notes": ["In the calculated order, spins are opposed in all of the Co–Fe pairs at 2.80 Å and in none at 3.02 Å. The real crystal's pattern can be another.", "The anisotropy is for 0 K, and includes the dipolar energy. We haven't tested the orbital moments against measurements.", "The remaining notes are on the crystal's structure and ground state.", "r²SCAN puts the magnetic metals Cr, Fe and Co too low in energy beside many of their compounds, so one that has been made can seem unstable, most of all where that element is among its competing phases.", "r²SCAN can give a metal moments that are too large, or that the real one lacks, and can choose the wrong order."], "structure": {"cell": {"a": 4.274, "c": 5.884}, "sites": [["Ti", "1a", 0, 0, 0], ["Ti", "1c", 0.5, 0.5, 0.5], ["Fe", "2g", 0, 0.5, 0.2617], ["Co", "2g", 0, 0.5, 0.7367], ["In", "1b", 0.5, 0.5, 0], ["Ga", "1d", 0, 0, 0.5]], "relaxed_in": "r²SCAN", "starting_structure": "a calculated one from the Open Quantum Materials Database"}, "values": {"anisotropy_constant_MJ_per_m3": 0.2, "anisotropy_energy_meV_per_magnetic_atom": 0.033, "easy_axis": "c", "direction_is_clear_of_the_k_point_error": true, "orbital_moments_μB": {"spins along c": {"Fe": 0.054, "Co": 0.051}, "spins along a": {"Fe": 0.052, "Co": 0.052}}}, "ground_state": {"method": "r²SCAN", "program": "dft", "energy_above_hull_meV_per_atom": 137, "magnetic_order": "antiferromagnetic"}, "notes_on_the_results": {"notes": ["Spin–orbit coupling is added to the collinear state by second variation. In r²SCAN the spin moments within atomic spheres are Fe ±2.20, Co ±1.30 μB. The magnetic atoms are taken to be those of Fe and Co.", "The easy axis is c. Spins at right angles to it, along a, cost 0.0334 meV per magnetic atom more, so K = 0.199 MJ/m³, to within about 0.019 from the k-points and how they are summed.", "In meV per magnetic atom, the energy along a less that along c is made of +0.058 from spin–orbit coupling in second variation with smearing, +0.007 from removing the smearing and −0.032 from the dipolar fields between the atoms (without a sample's shape). Half the change in each element's spin–orbit energy is Ti +0.019, Fe +0.057, Co −0.028, In +0.010, Ga +0.001. That splits what two elements cause together equally between them, and would add up to the first part if second order were exact.", "Orbital moments are means over a site's atoms, projected on orthogonalised (Löwdin) atomic orbitals, in second variation, and positive where parallel to the atom's spin.", "The dipolar part is summed over the spin density of the run without spin–orbit coupling. It leaves out each atom's field on itself, taking an atom to be all the points that lie nearest to it. With touching spheres as the atoms, it would be −0.029 meV per magnetic atom, in place of −0.032.", "In its projected form, r²SCAN sees the spin density only along the direction that is being tested, so a tilt of the spins away from that direction has no exchange field. Symmetry lets the spins cant when they lie along some of these directions. The projected form leaves out the energy of that canting, which can exceed the whole anisotropy, and reverse its sign.", "The finest k-mesh has 11,664 points. The directions' energies are summed on it by tetrahedra, which have no smearing but converge more slowly with the k-mesh. The density, the spin and orbital moments and the elements' shares have a Gaussian smearing of 0.1 eV. The PAW data and the cutoff, of 561 eV, are the defaults of the DFT code."]}, "run_times": {"this_property": ["r²SCAN single point (8 atoms, 432 k-points, spin-polarised): 73 s on 4 vCPUs (Intel Xeon).", "NumPy and SciPy, dipolar sum over the spin density: 5 s on 4 vCPUs (Intel Xeon).", "r²SCAN single point with force-theorem magnetic anisotropy, continued from the converged state, 2 runs (8 atoms, 432 k-points, spin-polarised): 8.8 min (3,456-point k-mesh for the non-self-consistent bands) and 21 min (11,664-point k-mesh for the non-self-consistent bands) on 4 vCPUs (Intel Xeon).", "Together these used 2.1 vCPU-hours."]}}